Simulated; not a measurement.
{"formula": "Co4PtIn5", "space_group": "P4/mmm", "property": "orbital make-up of the electronic states", "method": {"name": "r²SCAN, with Löwdin's projections of the states", "program": "our DFT code", "known_error": "In our tests on 61 crystals, our DFT code and VASP agreed within 0.05 eV on a centre and 1 point on a share nine times in ten, but another choice of orbitals often changes a share by 10 to 60% of itself, and typically moves a centre by 0.1 eV, or by 0.3 for an early metal's d and 0.7 for a metal's p."}, "notes": ["Our DFT code projects the states on free atoms' orbitals, made orthogonal by Löwdin's method, and our own script averages over energy, so counts and shares are approximate.", "A shell's centre is the mean energy of the middle 80% of its filled states, over all its element's atoms, and its marks are the means around their 10% and 90% points. Its count includes its share of the bonds, so a formally empty shell has one too.", "Energies are from the Fermi level, and states are counted down to −12 eV, or −17 for In 5s and In 5p. A shell may have gaps between its marks, so its centre is a mean and needn't be a level. Weight in a distant band can pull a mark far out, and the centre too.", "Densities of states are of both spins, and are converged to about 5%, except beside narrow peaks and in dips. Those at the Fermi level are averaged over about 0.1 eV, so beside a steep edge they take in its tail.", "The rest of the states lies in shells that aren't named, such as most elements' outer s, or in no orbital, as between the atoms. Most metals' empty p shells aren't projected on, so their neighbours' counts and shares take in part of that weight.", "These states are calculated without spin–orbit coupling, which would split In 5p and Pt 5d.", "The remaining notes are on the crystal's structure and ground state.", "r²SCAN puts the magnetic metals Cr, Fe and Co too low in energy beside many of their compounds, so one that has been made can seem unstable, most of all where that element is among its competing phases.", "r²SCAN can give a metal moments that are too large, or that the real one lacks, and can choose the wrong order."], "caution": "The crystal's structure or ground state is in some doubt; see the notes after the results.", "structure": {"cell": {"a": 3.157, "c": 15.84}, "sites": [["Co", "2g", 0, 0, 0.2056], ["Co", "2g", 0, 0, 0.4029], ["Pt", "1a", 0, 0, 0], ["In", "1d", 0.5, 0.5, 0.5], ["In", "2h", 0.5, 0.5, 0.1095], ["In", "2h", 0.5, 0.5, 0.3045]], "relaxed_in": "r²SCAN", "starting_structure": "a guess, made by putting other elements into a known structure and scaling its cell"}, "values": {"filled_shells": {"Co 3d": {"electrons_per_atom": 8.0, "centre_eV": -1.88, "lower_mark_eV": -3.4, "upper_mark_eV": -0.7}, "Pt 5d": {"electrons_per_atom": 9.1, "centre_eV": -3.6, "lower_mark_eV": -5.6, "upper_mark_eV": -1.8}, "In 5s": {"electrons_per_atom": 1.0, "centre_eV": -6.83, "lower_mark_eV": -9.8, "upper_mark_eV": -3.3}, "In 5p": {"electrons_per_atom": 2.3, "centre_eV": -4.2, "lower_mark_eV": -8.4, "upper_mark_eV": -1.2}}, "states_at_the_fermi_level_per_eV_per_atom": 0.44, "mean_states_per_eV_per_atom_in_ranges_from_the_fermi_level": {"−1.5 to 0 eV": 1.02, "−0.3 to 0 eV": 0.46, "0 to 0.3 eV": 0.39, "0 to 1.5 eV": 0.47}, "shares_at_the_fermi_level_percent": {"Co 3d": 65, "In 5p": 17, "Pt 5d": 6, "In 5s": 3, "the rest": 10}, "states_at_the_fermi_level_per_eV_per_atom_of_its_element": {"Co 3d": 0.71, "Pt 5d": 0.27, "In 5s": 0.024, "In 5p": 0.15}}, "ground_state": {"method": "r²SCAN", "program": "our DFT code", "energy_above_hull_meV_per_atom": 237, "magnetic_order": "antiferromagnetic"}, "notes_on_the_results": {"notes": ["Within 1.5 eV of the Fermi level the density of states, per eV and atom and averaged over about 0.1 eV, is highest (1.62) at −0.90 eV. Within 1.5 eV of the Fermi level it is lowest (0.28) at the upper end of that range.", "The remaining notes are on the crystal's structure and ground state.", "In its magnetic order, a distortion strains the crystal by up to 1.8%, which is averaged out in the structure that is given."]}, "run_times": {"this_property": ["Our DFT code, r²SCAN single point with density of states (20 atoms, 396 k-points, 2,420-point k-mesh for the density of states, spin-polarised): 5.1 min on 16 vCPUs (Intel Xeon)."]}}